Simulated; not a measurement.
{"formula": "LaYNiIr", "space_group": "Amm2", "property": "electric field gradients and quadrupole couplings", "method": {"name": "r²SCAN", "program": "our DFT code", "known_error": "These runs use's own PAW data, which differ from the ground state's."}, "notes": ["The gradients are for atoms at rest. Vzz is the tensor's principal value of largest size. A coupling is the size of eQVzz/h, for the isotope's tabulated quadrupole moment Q (Stone, IAEA, INDC(NDS)-0833, 2021).", "Spin–orbit coupling is left out, which can move the gradients at and beside Ir. In our tests it moved some heavy elements' by next to nothing, and Bi's in Bi₂Se₃ by over half."], "caution": "Some of these results are doubtful; see the notes after them.", "values": {"sites": {"La": {"Vzz_1e21_V_per_m2": -3.36, "asymmetry": 0.72, "isotope": "139La", "quadrupole_coupling_size_MHz": 16.7, "highest_NQR_line_MHz": 3.38}, "Y": {"Vzz_1e21_V_per_m2": 4.84, "asymmetry": 0.85}, "Ni": {"Vzz_1e21_V_per_m2": 4.63, "asymmetry": 0.33, "isotope": "61Ni", "quadrupole_coupling_size_MHz": 18.1, "highest_NQR_line_MHz": 9.23}, "Ir": {"Vzz_1e21_V_per_m2": -14.1, "asymmetry": 0.82, "Vzz_axis": "along a", "isotope": "191Ir", "quadrupole_coupling_size_MHz": 277, "highest_NQR_line_MHz": 153}}}, "structure": {"cell": {"a": 4.137, "b": 3.933, "c": 10.845}, "sites": [["La", "2a", 0, 0, 0], ["Y", "2b", 0.5, 0, 0.2813], ["Ni", "2b", 0.5, 0, 0.5725], ["Ir", "2a", 0, 0, 0.7234]], "relaxed_in": "r²SCAN", "starting_structure": "a calculated one from the Alexandria database"}, "ground_state": {"method": "r²SCAN", "program": "our DFT code", "energy_above_hull_meV_per_atom": 52, "magnetic_order": "none"}, "notes_on_the_results": {"notes": ["By Löwdin's projections in our DFT code, Ir's d orbitals hold 8.22 electrons, and dxy + dx²−y² − (dxz + dyz)/2 − dz² is 0.00, with z along the axis of Vzz. These counts move charge from anions to cations, so they compare only between sites with like neighbours, and to about 0.03 electron. A positive imbalance makes Vzz more positive, but uneven p orbitals, which aren't counted, often outweigh it.", "The gradient at Ir is less sure than the known error says.", "The gradient at Ni is less sure than the known error says. In our repeats of gradients over 0.3 × 10²¹ V/m² that passed our other checks, our DFT code's and VASP's sizes differed by over a quarter at 17 of 48 sites of Ni, against 4% of the sites of most other elements.", "At La, Y and Ni, a coarser mesh of k-points may change the gradient by up to a quarter, or by 0.04 × 10²¹ V/m² where it is small.", "Where the asymmetry is near 1, Vzz's sign and axis say little."]}, "run_times": {"this_property": ["Our DFT code, r²SCAN single point with electric field gradients (4 atoms, 11,760 k-points): 2.0 min on 16 vCPUs (Intel Xeon).", "Our DFT code, r²SCAN single point with electric field gradients on a coarser k-mesh as a check (4 atoms, 4,500 k-points): 2.8 min on 4 vCPUs (Intel Xeon).", "Our DFT code, r²SCAN single point (4 atoms, 2,352 k-points): 44 s on 4 vCPUs (AMD EPYC).", "Together these used 47 vCPU-minutes."]}}